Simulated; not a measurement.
{"conductor": "TaC (rock salt)", "space_group": "Fm-3m (225)", "shape": "a free-standing (100) film", "atoms_in_the_bare_cut's_repeat": "Ta13C13", "nominal_thickness_nm_at_r²SCAN's_lattice": 2.9, "series": ["The (100) films of TaC (rock salt)", "Conductors' bare films of about 3 nm in thickness"], "about": "The ballistic conductance counts the channels that are open along the current, with the atoms at rest. It's the most that this perfect periodic structure could pass, with ideal contacts, and isn't a resistivity: a real line conducts far less once it's longer than a mean free path, and roughness can scatter its surface's states most.", "method": "Plane-wave PAW DFT in VASP, in r²SCAN, PBEsol, RPBE and PBEsol+SOC, at 450 eV, with the datasets C and Ta_pv, about 15 Å of vacuum and no dipole correction. The structure is r²SCAN's, and in PBEsol and RPBE it's scaled evenly to that method's own bulk volume, without being relaxed again. PBEsol+SOC adds spin–orbit coupling to PBEsol's converged potential, without further self-consistency. The self-consistent run, which gives the work function, has a Gaussian smearing of 0.06 eV, and k-points that span 60 Å or more. In its fixed potential we took the bands and their slopes at 120 k-points in r²SCAN. Our own script then continued each level linearly across its cell of that mesh, found the chemical potential at 300 K, and averaged the number of open channels over the electrons' energies. The bulk's values are calculated likewise, along the same direction. The nominal thickness is that of a layer that holds the conductor's atoms at the bulk's mean volume for an atom. The excess energy is at 0 K, over as much of the bulk crystal as its atoms make. 1 fΩ m² is 10⁻¹⁵ Ω m², and one quantum is 77.5 µS.", "structure_found_by": "It's a flat cut through the crystal. It keeps r²SCAN's bulk lattice along its plane, in the shortest repeat. PBEsol relaxed all its atoms, both as cut and from a shaken start with no symmetry. The shaken one ended no lower, to within 8 meV, so r²SCAN then relaxed the other. Longer repeats and other packings weren't searched, so it needn't be the lowest form, and a real film might reconstruct or break up. r²SCAN's relaxation has 0.1 eV of smearing, and k-points that span 40 Å or more. With those it also tried a start with parallel moments and one with mixed signs. No moment of 0.1 μB stayed that lowers the cell by 3 meV, so the final runs start with no spin.", "tests": "Our sums gave free electrons' exact conductance within 1% in one, two and three dimensions, but they can miscount at a node or a small gap, usually upwards, unless the mesh there is very fine. Several metals' bulk conductances are within about 1% of those that a second code, our DFT code, gave by another method, and CoSi's and CuAl2's within 3%. A finer mesh moved most tested bulks' by at most about 1%. In seven films, of Cu, Ru, Mo, NiAl, MoP, CoSi and NbAs, a cutoff of 600 eV, 5 Å more vacuum, denser k-points or a finer mesh for the bands moved r²SCAN's conductance by at most 1.1%, its excess energy by 0.4% and its work function by 0.03 eV (0.7%). ", "lab_check": "The conductance hasn't been checked against measurements. The work functions missed our check, on 24 clean faces of ten elements, in films of 1.5 nm or more, against Derry, Kern and Worth's recommended values (as arXiv:1902.07811 quotes them). On average r²SCAN's were 0.28 eV (5.9%) off, PBEsol's 0.20 eV (4.2%) and RPBE's 0.41 eV (8.7%), mostly too low, where our mark was 5%. Their changes between faces were 38 to 43% off, against a mark of 35%, though about 89% had the right sign.", "results": {"r²SCAN": {"ballistic_conductance_along": {"[011]": {"in_quanta_of_2e2_over_h_per_nm_of_width": 38.1, "per_area_of_the_cross_section_per_fOhm_m2": 1.02, "the_bulk's_per_fOhm_m2": 1.07, "over_the_bulk's": 0.947, "quanta_with_the_chemical_potential_shifted_by_eV": {"-0.2": 35.6, "-0.1": 36.9, "+0.1": 40.0, "+0.2": 41.6}, "conductivity_over_the_bulk's_if_all_states_had_one_lifetime": 0.884}, "[001]": {"in_quanta_of_2e2_over_h_per_nm_of_width": 33.8, "per_area_of_the_cross_section_per_fOhm_m2": 0.903, "the_bulk's_per_fOhm_m2": 0.941, "over_the_bulk's": 0.959, "quanta_with_the_chemical_potential_shifted_by_eV": {"-0.2": 31.5, "-0.1": 32.8, "+0.1": 35.5, "+0.2": 37.2}, "conductivity_over_the_bulk's_if_all_states_had_one_lifetime": 0.884}}, "density_of_states_at_the_chemical_potential_per_eV_and_atom_of_the_conductor": 0.28, "the_bulk's_density_of_states": 0.3, "work_function_eV": 3.59, "excess_energy_eV_per_atom": 0.078, "excess_energy_per_nominal_surface_J_m2": 1.62}, "PBEsol": {"lengths_scaled_by": 0.9945, "ballistic_conductance_along": {"[011]": {"in_quanta_of_2e2_over_h_per_nm_of_width": 38.3, "per_area_of_the_cross_section_per_fOhm_m2": 1.03, "the_bulk's_per_fOhm_m2": 1.08, "over_the_bulk's": 0.948, "quanta_with_the_chemical_potential_shifted_by_eV": {"-0.2": 35.2, "-0.1": 37.0, "+0.1": 40.5, "+0.2": 41.7}, "conductivity_over_the_bulk's_if_all_states_had_one_lifetime": 0.874}, "[001]": {"in_quanta_of_2e2_over_h_per_nm_of_width": 34.0, "per_area_of_the_cross_section_per_fOhm_m2": 0.913, "the_bulk's_per_fOhm_m2": 0.951, "over_the_bulk's": 0.961, "quanta_with_the_chemical_potential_shifted_by_eV": {"-0.2": 31.0, "-0.1": 32.8, "+0.1": 36.2, "+0.2": 37.4}, "conductivity_over_the_bulk's_if_all_states_had_one_lifetime": 0.874}}, "density_of_states_at_the_chemical_potential_per_eV_and_atom_of_the_conductor": 0.299, "the_bulk's_density_of_states": 0.309, "work_function_eV": 3.78, "excess_energy_eV_per_atom": 0.086, "excess_energy_per_nominal_surface_J_m2": 1.81}, "RPBE": {"lengths_scaled_by": 1.0068, "ballistic_conductance_along": {"[011]": {"in_quanta_of_2e2_over_h_per_nm_of_width": 38.1, "per_area_of_the_cross_section_per_fOhm_m2": 1.01, "the_bulk's_per_fOhm_m2": 1.06, "over_the_bulk's": 0.955, "quanta_with_the_chemical_potential_shifted_by_eV": {"-0.2": 34.9, "-0.1": 36.7, "+0.1": 40.4, "+0.2": 41.4}, "conductivity_over_the_bulk's_if_all_states_had_one_lifetime": 0.885}, "[001]": {"in_quanta_of_2e2_over_h_per_nm_of_width": 33.9, "per_area_of_the_cross_section_per_fOhm_m2": 0.898, "the_bulk's_per_fOhm_m2": 0.929, "over_the_bulk's": 0.967, "quanta_with_the_chemical_potential_shifted_by_eV": {"-0.2": 30.6, "-0.1": 32.5, "+0.1": 36.1, "+0.2": 37.2}, "conductivity_over_the_bulk's_if_all_states_had_one_lifetime": 0.885}}, "density_of_states_at_the_chemical_potential_per_eV_and_atom_of_the_conductor": 0.312, "the_bulk's_density_of_states": 0.321, "work_function_eV": 3.53, "excess_energy_eV_per_atom": 0.065, "excess_energy_per_nominal_surface_J_m2": 1.33}, "PBEsol+SOC": {"lengths_scaled_by": 0.9945, "ballistic_conductance_along": {"[011]": {"in_quanta_of_2e2_over_h_per_nm_of_width": 37.4, "per_area_of_the_cross_section_per_fOhm_m2": 1.0, "the_bulk's_per_fOhm_m2": 1.08, "over_the_bulk's": 0.93, "quanta_with_the_chemical_potential_shifted_by_eV": {"-0.2": 34.2, "-0.1": 35.6, "+0.1": 39.8, "+0.2": 41.1}, "conductivity_over_the_bulk's_if_all_states_had_one_lifetime": 0.848}, "[001]": {"in_quanta_of_2e2_over_h_per_nm_of_width": 33.5, "per_area_of_the_cross_section_per_fOhm_m2": 0.9, "the_bulk's_per_fOhm_m2": 0.948, "over_the_bulk's": 0.95, "quanta_with_the_chemical_potential_shifted_by_eV": {"-0.2": 30.5, "-0.1": 31.8, "+0.1": 35.9, "+0.2": 37.1}, "conductivity_over_the_bulk's_if_all_states_had_one_lifetime": 0.848}}, "density_of_states_at_the_chemical_potential_per_eV_and_atom_of_the_conductor": 0.306, "the_bulk's_density_of_states": 0.312}}, "agreement_on_the_conductance_per_area": {"[011]": {"range_across_methods_as_percent_of_their_mean": 2, "it_is": "below the bulk's in every method"}, "[001]": {"range_across_methods_as_percent_of_their_mean": 2, "it_is": "below the bulk's in every method"}}, "inside_the_film": {"about": "In r²SCAN. The shares of the conductance along [011] weigh each state by its projections on the atoms' spheres, which favour d orbitals.", "layers": 13, "spacings_of_the_top_layers_in_the_bulk_and_here_A": [[2.234, 2.207], [2.234, 2.219], [2.234, 2.241]], "percent_of_the_conductance_by_layer_from_the_top": [["TaC", 7.4], ["TaC", 8.7], ["TaC", 7.5], ["TaC", 7.1], ["TaC", 7.9], ["TaC", 7.7], ["TaC", 7.3], ["TaC", 7.7], ["TaC", 7.9], ["TaC", 7.1], ["TaC", 7.5], ["TaC", 8.7], ["TaC", 7.4]]}, "structure_in_r²SCAN": {"repeat_A": [[3.1587, 0.0, 0.0], [0.0, 3.1587, 0.0]], "currents'_directions": {"[011]": [1.0, 0.0, 0.0], "[001]": [0.707, 0.707, 0.0]}, "atoms_A": [["C", 1.579, 1.579, 7.443], ["Ta", 0.0, 0.0, 7.64], ["C", 0.0, 0.0, 9.703], ["Ta", 1.579, 1.579, 9.793], ["C", 1.579, 1.579, 11.999], ["Ta", 0.0, 0.0, 11.935], ["C", 0.0, 0.0, 14.194], ["Ta", 1.579, 1.579, 14.221], ["C", 1.579, 1.579, 16.425], ["Ta", 0.0, 0.0, 16.459], ["C", 0.0, 0.0, 18.686], ["Ta", 1.579, 1.579, 18.637], ["C", 1.579, 1.579, 20.9], ["Ta", 0.0, 0.0, 20.9], ["C", 0.0, 0.0, 23.114], ["Ta", 1.579, 1.579, 23.163], ["C", 1.579, 1.579, 25.375], ["Ta", 0.0, 0.0, 25.341], ["C", 0.0, 0.0, 27.606], ["Ta", 1.579, 1.579, 27.579], ["C", 1.579, 1.579, 29.801], ["Ta", 0.0, 0.0, 29.865], ["C", 0.0, 0.0, 32.097], ["Ta", 1.579, 1.579, 32.007], ["C", 1.579, 1.579, 34.357], ["Ta", 0.0, 0.0, 34.16]]}, "run_times": ["r²SCAN relaxation of a bulk crystal, in VASP, 2 runs (2 atoms): 13 to 32 s each on 16 vCPUs (AMD EPYC, Intel Xeon).", "r²SCAN bands of a bulk crystal, in VASP (2 atoms): 261 s on 16 vCPUs (Intel Xeon).", "PBEsol relaxation of a bulk crystal, in VASP, 2 runs (2 atoms): 7 to 17 s each on 16 vCPUs (AMD EPYC, Intel Xeon).", "PBEsol bands of a bulk crystal, in VASP (2 atoms): 81 s on 16 vCPUs (Intel Xeon).", "RPBE relaxation of a bulk crystal, in VASP, 2 runs (2 atoms): 14 to 15 s each on 16 vCPUs (AMD EPYC, Intel Xeon).", "RPBE bands of a bulk crystal, in VASP (2 atoms): 110 s on 16 vCPUs (Intel Xeon).", "PBEsol bands with spin–orbit coupling of a bulk crystal, in VASP (2 atoms): 362 s on 16 vCPUs (Intel Xeon).", "PBEsol relaxation of a film, in VASP, 2 runs (26 atoms): 959 to 1,940 s each on 16 vCPUs (AMD EPYC).", "r²SCAN relaxation of a film, in VASP (26 atoms): 3,064 s on 16 vCPUs (Intel Xeon).", "r²SCAN single point of a film, in VASP, 2 runs (26 atoms): 2,205 to 2,490 s each on 16 vCPUs (Intel Xeon).", "r²SCAN bands of a film, in VASP (26 atoms): 2,742 s on 16 vCPUs (Intel Xeon).", "r²SCAN single point of a bulk crystal, in VASP (2 atoms): 70 s on 16 vCPUs (Intel Xeon).", "PBEsol bands of a film, in VASP (26 atoms): 1,311 s on 16 vCPUs (AMD EPYC).", "PBEsol single point of a bulk crystal, in VASP (2 atoms): 22 s on 16 vCPUs (AMD EPYC).", "RPBE bands of a film, in VASP (26 atoms): 1,524 s on 16 vCPUs (AMD EPYC).", "RPBE single point of a bulk crystal, in VASP (2 atoms): 25 s on 16 vCPUs (AMD EPYC).", "PBEsol bands with spin–orbit coupling of a film, in VASP (26 atoms): 4,212 s on 16 vCPUs (AMD EPYC)."]}